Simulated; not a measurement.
{"formula": "Co2Ni3As2", "space_group": "Ibam", "property": "magnetic ground state among collinear orders", "method": {"name": "r²SCAN", "program": "dft", "known_error": "On metals of V to Ni other than oxides and halides in our tests, it told rightly whether a magnet has a net moment or is an antiferromagnet in 82 of 96, made strong magnets' net moments 14% too large on average, and gave moments to 13 of 22 that have no magnetic order. Its competing phases and elements may have used any of our builds. Put on one zero, their energies agreed within 0.13 meV per atom in nine of ten, but about one magnetic run in fifty ended in another state."}, "notes": ["The moments are spins alone, and a site's is that within a sphere whose radius is about 0.4 of its atom's shortest bond.", "A label such as Ni1 counts that element's sites, in the structure's order.", "r²SCAN puts the magnetic metals Cr, Fe and Co too low in energy beside many of their compounds, so one that has been made can seem unstable, most of all where that element is among its competing phases.", "Plain r²SCAN's moments in the antiferromagnetic metals that we tested were about right where the measured ones are large, but 1 to 2 μB too high where those are about 2 μB or less. Plain r²SCAN also gives moments, small or large, to many metals that have no magnetic order."], "caution": "Some of these results are doubtful; see the notes after them.", "values": {"magnetic_order": "antiferromagnetic", "kind_of_order_is_decided_in_this_method": true, "net_moment_μB_per_formula_unit": 0.0, "site_moments_μB": {"Co": [1.07, -1.07], "Ni1": [0.08, -0.08]}, "list_of_orders": [{"order": "the ground state's order (spins opposed in all of the Co–Co pairs at 2.63 Å, none at 2.84 Å and none at 5.10 Å)", "energy_meV_per_magnetic_atom": -16.7}, {"order": "parallel spins", "energy_meV_per_magnetic_atom": 0}, {"order": "spins opposed in none of the Co–Co pairs at 2.63 Å, none at 2.84 Å and all at 5.10 Å", "energy_meV_per_magnetic_atom": 9.8}, {"order": "spins opposed in all of the Co–Co pairs at 2.63 Å, none at 2.84 Å and all at 5.10 Å", "energy_meV_per_magnetic_atom": 10.1}]}, "structure": {"cell": {"a": 5.652, "b": 11.088, "c": 5.184}, "sites": [["Co", "8g", 0, 0.231, 0.25], ["Ni", "4a", 0, 0, 0.25], ["Ni", "8j", 0.1735, 0.4069, 0], ["As", "8j", 0.2315, 0.6233, 0]], "relaxed_in": "r²SCAN", "starting_structure": "a calculated one, made by putting other elements into a structure from the Materials Project or the Crystallography Open Database and relaxing it with the learned potential PET-OMat"}, "ground_state": {"method": "r²SCAN", "program": "dft", "energy_above_hull_meV_per_atom": 110}, "notes_on_the_results": {"notes": ["By their coarse meshes of k-points, the list's energies can be several meV off.", "Spins are opposed in all of the Co–Co pairs at 2.59 Å and in none at 2.86 Å. The spins form alternating (001) layers, 2.6 Å apart.", "This is the lowest state found from 15 collinear starts. The list's distances and energies, per Co, are from rougher runs with fewer k-points, on the structure relaxed from parallel spins. With the two compared states relaxed and with the full k-points, this state lies 22 meV per Co below parallel spins. The list leaves out further states, from +17.2 up."]}}